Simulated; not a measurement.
{"guest": "Br", "face": "Mo₃Si(110)", "about": "Br in place of Si, from the face inwards. That bears on whether it gathers at the face of a growing film of Mo3Si, or is buried in it. The face was cut from the crystal with a = 4.89 Å, with Si outermost.", "method": "Plane-wave PAW DFT in VASP 6.6.1, with its usual datasets at 450 eV. rev-vdW-DF2 made the structures, from the proposals of the learned potential PET-MAD. RPBE, BEEF-vdW and r²SCAN+rVV10 are single points on those, with all lengths scaled to each one's own lattice. The face is an ideal one, in a small cell with no other defect, and energies are electronic unless they say otherwise. The slab is Mo36Si16, 10.1 Å thick with its lowest 16 atoms held, in a cell of 0.68 nm² by 23.9 Å. Its k-mesh is 3×3 for structures and 4×4 shifted for energies, which are extrapolated from a Gaussian smearing of 0.2 eV, and have a dipole correction. The slab's runs have no spin, and each state was tested for a magnet from one start in rev-vdW-DF2. Against rev-vdW-DF2's, lengths are +0.8% in RPBE, +0.4% in BEEF-vdW, -0.2% in r²SCAN+rVV10. The guest is counted from HBr less ½ H2, in the gas, and the atom that it replaces from solid Si, which needn't be in equilibrium with this compound.", "search": "One Si atom was replaced in each of 2 of its planes. At each site, PET-MAD relaxed 32 starts up to 1.5 Å off the site, and DFT the lowest one or two that stayed within 2.4 Å of it and left the other atoms on theirs. Any structure in which whole planes of the film had slid was set aside, even if lower, since these values are for the unfaulted film. The guest may be lower between the atoms, on top of the face, or where a neighbour has filled the site, none of which is sought here, and nor is any barrier.", "known_errors": ["Our check against measurements, mostly quoted ones, had only lone atoms in pure metals, with no halogen and only two on a lattice site. It added the interstitials' zero-point energies. For the deepest H's energy against the enthalpy of solution in the bulk, in 14 cases (H), rev-vdW-DF2 was off by a mean 0.11 eV (24% of their mean size), and by 21% in the changes between them, which met our mark. The first figure is 42% in RPBE, 52% in BEEF-vdW and 23% in r²SCAN+rVV10. For the face's state against the deepest, beside the enthalpy of segregation, in 15 cases (C, S, Si and H), rev-vdW-DF2 was off by a mean 0.29 eV (23% of their mean size), and by 56% in the changes between them, which missed our mark. The first figure is 25% in RPBE, 25% in BEEF-vdW and 30% in r²SCAN+rVV10. Those on a lattice site were off by 0.70 eV (50%) and 0.75 eV (79%), against measurements that we had marked beforehand as weak.", "In random samples, the differences between a case's states and tops moved by a mean 0.01 eV (1% of their mean size) and at most 0.10 eV, in 174 cases, with two more k-points each way in rev-vdW-DF2. Lone atoms' formation energies then moved by a mean 0.01 eV (1% of their mean size) and at most 0.14 eV, in 171 cases. The Bader charges' grid wasn't tested.", "Our DFT code, a second code with its own datasets, differed on the energies between states and tops by a mean 0.02 eV (1% of their mean size) and at most 0.14 eV, in 122 cases, and in r²SCAN+rVV10 by a mean 0.02 eV (1% of their mean size) and at most 0.15 eV, in 122 cases. It didn't repeat the formation energies.", "On lattice sites, a larger slab moved those differences in rev-vdW-DF2 by a mean 0.11 eV (13% of their mean size) and at most 0.53 eV, in 18 cases, and the formation energies by a mean 0.09 eV (5% of their mean size) and at most 0.59 eV, in 20 cases.", "Between the atoms, a larger slab moved those differences in rev-vdW-DF2 by a mean 0.08 eV (4% of their mean size) and at most 0.37 eV, in 9 cases, and the formation energies by a mean 0.05 eV (4% of their mean size) and at most 0.20 eV, in 9 cases.", "With three times the starts, on the same potential, 1 of 119 states and 1 of 15 tops were new or over 0.05 eV lower."], "sites": [{"site_under_the_outermost_atoms_Å": 0.0, "the_guest_lies": "beside or over the vacancy, rather than in it", "formation_energy_eV": {"rev-vdW-DF2": 0.2, "RPBE": 0.66, "BEEF-vdW": 0.32, "r²SCAN+rVV10": 0.3, "range": "0.46 eV, 124% of their mean size", "signs": "agree"}, "energy_over_that_at_3.2_Å_eV": {"rev-vdW-DF2": -4.84, "RPBE": -5.14, "BEEF-vdW": -5.16, "r²SCAN+rVV10": -5.36, "range": "0.52 eV, 10% of their mean size", "signs": "agree"}, "in_rev-vdW-DF2": {"move_off_the_site_Å": 1.62, "height_over_the_clean_face's_outermost_atoms_Å": 1.31, "nearest_neighbours_Å": {"Mo": [2.63, 2.71]}, "bader_charge_e": -0.5, "largest_move_of_a_film_atom_Å": 0.13, "it_and_its_neighbours_Å": "Br 0.00 0.00 1.31; Mo 1.20 -1.37 -0.58; Mo 1.05 1.64 -0.57"}}, {"site_under_the_outermost_atoms_Å": 3.2, "the_guest_lies": "in the site", "formation_energy_eV": {"rev-vdW-DF2": 5.03, "RPBE": 5.79, "BEEF-vdW": 5.48, "r²SCAN+rVV10": 5.67, "range": "0.76 eV, 14% of their mean size", "signs": "agree"}, "in_rev-vdW-DF2": {"move_off_the_site_Å": 0.02, "height_over_the_clean_face's_outermost_atoms_Å": -3.24, "nearest_neighbours_Å": {"Mo": [2.65, 2.76, 2.77, 2.77, 2.8, 2.8, 2.8, 2.8, 2.83, 2.83, 2.83, 3.01]}, "bader_charge_e": -0.64, "largest_move_of_a_film_atom_Å": 0.22, "it_and_its_neighbours_Å": "Br 0.00 0.00 -3.24; Mo -2.02 1.43 -2.31; Mo 0.76 -0.54 -5.84; Mo -0.72 -2.54 -4.09; Mo 2.15 1.53 -4.09; Mo -2.16 0.01 -5.02; Mo -0.73 2.04 -5.02; Mo 2.16 -0.03 -1.47; Mo 0.75 -2.03 -1.46; Mo 2.20 -1.55 -4.12; Mo -2.24 -1.48 -2.34; Mo 0.65 2.61 -2.34; Mo -0.70 0.50 -0.36"}}], "run_times": ["a search with the learned potential PET-MAD, 3 runs (52 atoms): 41 to 61 s each on 16 vCPUs (AMD EPYC).", "rev-vdW-DF2 single point on a slab in our DFT code, 3 runs (52 atoms): 33 to 89 s each on 16 vCPUs (AMD EPYC, Intel Xeon).", "r²SCAN+rVV10 single point on a slab in our DFT code, 3 runs (52 atoms): 188 to 331 s each on 16 vCPUs (AMD EPYC, Intel Xeon)."]}